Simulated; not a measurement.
{"material": "amorphous SiO₂/largely crystalline HfO₂ with an oxide layer of 50% Hg and 50% Sn", "family": "dipole layers between amorphous silica and largely crystalline hafnia", "design": {"dopant": "Hg", "codopant": "Sn", "share": 50}, "added_cations_1e14_per_cm2": {"Hg": 3.63, "Sn": 3.63}, "method": "Learned potentials made this structure. NEP89 quenched the two films, and PET-MAD relaxed them, and then, with every mass set to 25 u, melted the middle of the stack at 5000 K, held it at 3200 K for 4.5 ps, cooled it to 1400 K in 9 ps and then to 100 K, and relaxed it. r²SCAN at 500 eV (PAW, Γ point, dipole correction) then relaxed it for up to 12 steps, towards 0.12 eV/Å. Atoms tagged 0 stayed where the potentials put them, and those tagged 2 moved as one body. The undoped stacks' and crystalline oxides' values were calculated beforehand in the DFT code, with the same PAW files. A threshold shift is the vacuum step of a blank, which is the same stack with a layer of HfO₂, less this stack's.", "check_against_measurements": "This method missed its check: for six elements, differences between mean shifts were 0.32 V off, where 0.25 was allowed and predicting no change gives 0.44. That supports a large change's direction, and not its size. The other quantities are unchecked. No measured shift was compared for Hg. No measured shift was compared for Sn.", "limits": "There is no silicon channel, gate metal or fixed charge, and the layer was put at the interface by hand. The potentials have no explicit long-range electrostatics. PET-MAD's energies favour large dipoles more than r²SCAN's do, so it probably exaggerates differences between layers. The slab's free faces can set its gap. The melt's height is fixed by an assumed volume for each oxide, which the added thickness mostly repeats.", "note": "This is one small glass. Its step scatters from glass to glass by 0.6 to 1.2 V, depending on the layer, so only the mean of many is a prediction. A state's shares are as the DFT code divides it among the atoms, and another division would give other shares.", "zero_of_the_shifts": "The blank only adds HfO₂ to HfO₂, which should shift nothing, yet its vacuum step lies 0.26 ± 0.05 V from that of the stack with no layer, for an unknown cause. So the zero of these shifts is unsure by about that much, and those from the blank were mostly more negative than the measured ones.", "threshold_shift_of_all_cells_V": {"mean": -0.387, "standard_error": 0.074, "cells": 104, "mean_from_the_stack_with_no_layer": -0.126}, "r2SCAN": {"vacuum_step_hafnia_less_silica_eV": -1.234, "slab_gap_eV": 2.491, "highest_filled_state_shares": {"O": 0.86, "Si": 0.01, "Hf": 0.02, "Sn": 0.01, "Hg": 0.11}, "lowest_empty_state_shares": {"O": 0.54, "Si": 0.02, "Hf": 0.03, "Sn": 0.12, "Hg": 0.29}, "threshold_shift_V": -0.162, "largest_force_left_eV_per_angstrom": 0.07, "dopants": {"Hg": {"effective_coordination_number": 3.19, "oxygen_bond_angstrom": 2.203, "share_of_its_oxygens_on_Si": 0.27, "share_of_its_oxygens_on_Hf": 0.45}, "Sn": {"effective_coordination_number": 5.04, "oxygen_bond_angstrom": 2.042, "share_of_its_oxygens_on_Si": 0.33, "share_of_its_oxygens_on_Hf": 0.5}}, "Si_O_Si_bridges": 43, "oxygens_on_one_Si": 10, "O_O_bonds": 0}, "structure_from_the_learned_potentials": {"cell_angstrom": [10.5, 10.5, 29.0], "elements": "O O Si O Si O O O O O Si Si O O O O O O O Si O O Si O O O O O Si O O O O Si O Si O Si O O Si O O O Si O O O Si O Si Si Si Si Si O O O O O O O O O Si Si Si Si O Si O Si O O O Hf O O O O O O O Hf Hf O O O O O Hf Hf O O O O O O Hf Hf O O Hf O Hf O O Hf Hf O Hf Hf O O Hf O Hf O O Hf O O O O O O Hf O Hf O O Hf O O O Hf O Hf Hf O O Hf Hf O O O Sn O O Sn O O Sn Hg O Hg Sn O Hg O O O Hg O", "tags": "11101100100001111100010011001010101110101001101101000000001100000111111121221212111222211121221111211111122112211222122221212222112211121122211211111111111111111111", "positions_angstrom": [[2.562, 3.563, 11.738], [10.248, 4.671, 9.432], [2.334, 0.445, 9.375], [2.556, 7.418, 8.596], [1.745, 2.152, 11.858], [0.749, 5.228, 15.626], [2.048, 0.667, 7.769], [3.734, 3.728, 5.835], [1.606, 9.539, 9.743], [0.396, 8.59, 7.551], [4.088, 7.032, 8.246], [5.14, 9.681, 6.717], [4.251, 5.845, 7.158], [0.234, 2.526, 12.356], [5.012, 7.904, 12.344], [8.304, 3.855, 12.079], [0.177, 7.343, 9.782], [0.46, 10.236, 16.246], [7.866, 5.01, 7.446], [4.957, 4.532, 6.52], [5.914, 10.472, 7.918], [8.305, 10.443, 9.069], [1.022, 4.642, 8.409], [4.654, 8.32, 7.456], [6.398, 1.504, 10.099], [6.161, 9.407, 10.16], [7.579, 8.41, 7.747], [7.849, 2.363, 8.186], [9.14, 2.443, 12.079], [9.134, 9.117, 5.675], [0.877, 5.619, 11.58], [1.551, 3.405, 7.497], [7.122, 4.31, 9.793], [1.189, 8.236, 8.9], [8.413, 1.447, 13.148], [10.23, 5.964, 10.473], [9.639, 5.338, 18.037], [7.139, 3.821, 8.266], [3.522, 5.938, 11.625], [9.204, 5.132, 5.303], [2.309, 5.005, 11.093], [6.347, 9.361, 5.641], [3.873, 10.435, 6.044], [2.272, 4.925, 9.45], [1.859, 9.369, 16.276], [7.524, 7.031, 5.56], [6.249, 5.717, 11.737], [1.655, 1.565, 10.325], [2.306, 0.413, 6.185], [3.918, 0.368, 9.72], [7.704, 5.474, 5.898], [7.001, 9.549, 8.741], [0.225, 5.644, 5.691], [2.143, 3.384, 5.955], [7.676, 8.526, 6.122], [5.615, 3.677, 7.737], [6.231, 4.824, 5.491], [2.024, 1.841, 5.452], [4.923, 6.824, 9.654], [9.017, 1.871, 10.579], [0.423, 7.21, 5.235], [0.58, 5.734, 7.285], [1.295, 9.807, 5.52], [1.266, 4.502, 5.126], [0.193, 8.676, 5.96], [4.962, 6.611, 11.281], [7.59, 4.975, 11.169], [7.909, 1.445, 9.515], [8.719, 6.142, 10.996], [7.813, 2.114, 14.526], [5.133, 0.588, 12.085], [5.335, 0.345, 10.536], [9.144, 6.872, 22.039], [2.574, 1.223, 12.872], [7.395, 9.625, 23.812], [5.647, 8.336, 23.433], [3.836, 0.223, 20.287], [2.149, 4.352, 21.849], [3.9, 8.213, 19.436], [3.898, 1.942, 23.871], [0.424, 8.246, 19.922], [8.113, 1.213, 15.864], [5.463, 5.526, 18.199], [9.151, 3.094, 23.437], [0.396, 0.508, 22.338], [5.652, 4.344, 21.852], [0.4, 1.942, 23.866], [4.833, 8.014, 16.696], [0.554, 3.036, 19.658], [8.718, 2.7, 18.474], [9.145, 8.337, 23.431], [9.114, 9.392, 19.659], [3.892, 9.626, 23.807], [7.396, 7.185, 23.859], [3.82, 2.996, 20.097], [1.854, 8.427, 17.695], [3.865, 5.538, 20.223], [7.36, 8.119, 19.54], [7.396, 5.753, 22.333], [7.198, 1.207, 18.007], [7.437, 0.182, 20.089], [9.473, 8.204, 17.692], [5.65, 9.142, 19.88], [0.389, 5.563, 20.195], [5.15, 9.964, 16.387], [3.894, 7.187, 23.859], [3.896, 4.382, 23.804], [2.254, 4.265, 19.689], [0.25, 1.592, 18.274], [0.392, 9.628, 23.803], [3.895, 5.755, 22.333], [0.439, 6.922, 18.446], [7.447, 5.081, 20.17], [7.4, 1.94, 23.874], [3.897, 0.508, 22.345], [0.398, 4.383, 23.8], [3.912, 6.694, 17.823], [5.65, 9.595, 21.854], [2.147, 6.875, 22.035], [5.651, 3.09, 23.439], [2.149, 1.622, 22.05], [0.275, 0.238, 20.161], [5.646, 6.869, 22.042], [3.148, 10.331, 16.387], [2.144, 9.598, 21.849], [9.149, 4.347, 21.849], [2.149, 3.094, 23.435], [5.65, 1.619, 22.057], [4.057, 1.645, 18.597], [9.179, 0.244, 18.096], [9.147, 1.623, 22.053], [7.398, 0.505, 22.346], [5.379, 10.446, 18.465], [2.9, 3.259, 17.852], [7.642, 5.278, 16.242], [2.145, 8.339, 23.428], [1.935, 8.361, 15.004], [5.548, 4.314, 19.789], [0.396, 5.757, 22.327], [7.401, 4.381, 23.807], [9.14, 9.598, 21.852], [9.268, 4.216, 19.705], [2.149, 9.571, 19.694], [0.397, 7.187, 23.855], [6.038, 2.531, 19.06], [3.576, 2.976, 14.877], [2.278, 3.985, 16.058], [2.107, 0.737, 18.516], [7.136, 9.685, 16.954], [8.993, 9.702, 16.163], [3.702, 5.452, 16.119], [8.61, 8.889, 14.389], [4.406, 1.518, 13.733], [5.629, 4.298, 15.741], [8.698, 3.452, 14.687], [7.431, 6.831, 17.69], [9.531, 4.372, 16.193], [5.088, 10.258, 14.446], [6.816, 8.775, 13.427], [6.224, 2.485, 14.266], [2.093, 5.774, 18.243], [5.414, 1.586, 16.842], [3.439, 8.175, 13.716], [0.432, 2.856, 16.702]]}, "structure_after_r2SCAN": {"cell_angstrom": [10.5, 10.5, 29.0], "elements": "O O Si O Si O O O O O Si Si O O O O O O O Si O O Si O O O O O Si O O O O Si O Si O Si O O Si O O O Si O O O Si O Si Si Si Si Si O O O O O O O O O Si Si Si Si O Si O Si O O O Hf O O O O O O O Hf Hf O O O O O Hf Hf O O O O O O Hf Hf O O Hf O Hf O O Hf Hf O Hf Hf O O Hf O Hf O O Hf O O O O O O Hf O Hf O O Hf O O O Hf O Hf Hf O O Hf Hf O O O Sn O O Sn O O Sn Hg O Hg Sn O Hg O O O Hg O", "tags": "11101100100001111100010011001010101110101001101101000000001100000111111121221212111222211121221111211111122112211222122221212222112211121122211211111111111111111111", "positions_angstrom": [[2.398, 3.432, 11.791], [10.242, 4.671, 9.422], [2.3, 0.447, 9.368], [2.556, 7.418, 8.596], [1.57, 2.023, 11.842], [0.273, 4.818, 15.496], [2.048, 0.667, 7.769], [3.734, 3.728, 5.835], [1.605, 9.53, 9.748], [0.396, 8.59, 7.551], [4.088, 7.032, 8.246], [5.14, 9.681, 6.717], [4.251, 5.845, 7.158], [0.088, 2.37, 12.435], [4.796, 7.781, 12.291], [8.218, 3.799, 12.12], [0.185, 7.331, 9.788], [0.049, 9.836, 16.188], [7.866, 5.01, 7.446], [4.957, 4.532, 6.52], [5.914, 10.472, 7.918], [8.296, 10.44, 9.091], [1.022, 4.642, 8.409], [4.654, 8.32, 7.456], [6.379, 1.462, 10.122], [6.124, 9.364, 10.124], [7.579, 8.41, 7.747], [7.849, 2.363, 8.186], [9.001, 2.353, 12.085], [9.134, 9.117, 5.675], [0.867, 5.588, 11.587], [1.551, 3.405, 7.497], [7.117, 4.303, 9.794], [1.189, 8.236, 8.9], [8.17, 1.216, 12.921], [10.227, 5.952, 10.475], [9.142, 4.874, 17.91], [7.139, 3.821, 8.266], [3.536, 5.703, 11.626], [9.204, 5.132, 5.303], [2.253, 4.872, 11.112], [6.347, 9.361, 5.641], [3.873, 10.435, 6.044], [2.26, 4.864, 9.471], [1.439, 8.953, 16.175], [7.524, 7.031, 5.56], [6.24, 5.7, 11.74], [1.537, 1.548, 10.274], [2.306, 0.413, 6.185], [3.887, 0.399, 9.687], [7.704, 5.474, 5.898], [7.001, 9.549, 8.741], [0.225, 5.644, 5.691], [2.143, 3.384, 5.955], [7.676, 8.526, 6.122], [5.615, 3.677, 7.737], [6.231, 4.824, 5.491], [2.024, 1.841, 5.452], [4.893, 6.752, 9.647], [9.001, 1.948, 10.525], [0.423, 7.21, 5.235], [0.58, 5.734, 7.285], [1.295, 9.807, 5.52], [1.266, 4.502, 5.126], [0.193, 8.676, 5.96], [4.898, 6.483, 11.255], [7.58, 4.942, 11.185], [7.885, 1.445, 9.513], [8.722, 6.094, 11.023], [7.509, 1.69, 14.355], [5.04, 0.437, 12.054], [5.298, 0.295, 10.509], [8.622, 6.32, 21.89], [2.371, 0.985, 12.764], [6.873, 9.073, 23.663], [5.126, 7.784, 23.284], [3.354, -0.319, 20.131], [1.627, 3.801, 21.7], [3.381, 7.696, 19.299], [3.377, 1.39, 23.722], [-0.07, 7.737, 19.791], [7.774, 0.72, 15.64], [4.928, 4.946, 18.016], [8.629, 2.542, 23.288], [-0.126, -0.043, 22.189], [5.131, 3.792, 21.703], [-0.122, 1.391, 23.717], [4.418, 7.52, 16.615], [0.042, 2.538, 19.496], [8.208, 2.24, 18.29], [8.624, 7.785, 23.282], [8.614, 8.899, 19.52], [3.37, 9.075, 23.658], [6.874, 6.633, 23.71], [3.297, 2.458, 19.941], [1.379, 7.944, 17.539], [3.357, 5.008, 20.072], [6.832, 7.626, 19.339], [6.874, 5.202, 22.183], [6.72, 0.737, 17.873], [6.939, -0.336, 19.95], [9.012, 7.742, 17.549], [5.114, 8.644, 19.721], [-0.127, 5.052, 20.051], [4.733, 9.453, 16.251], [3.372, 6.635, 23.709], [3.375, 3.83, 23.655], [1.748, 3.745, 19.543], [-0.226, 1.105, 18.101], [-0.13, 9.076, 23.654], [3.373, 5.204, 22.183], [-0.045, 6.442, 18.304], [6.928, 4.567, 20.014], [6.879, 1.388, 23.724], [3.375, -0.043, 22.196], [-0.124, 3.831, 23.651], [3.419, 6.188, 17.679], [5.128, 9.043, 21.705], [1.625, 6.323, 21.886], [5.129, 2.539, 23.29], [1.628, 1.071, 21.901], [-0.246, -0.275, 20.016], [5.124, 6.317, 21.893], [2.74, 9.889, 16.367], [1.622, 9.047, 21.7], [8.627, 3.796, 21.7], [1.628, 2.542, 23.286], [5.128, 1.068, 21.908], [3.562, 1.14, 18.416], [8.694, -0.226, 17.971], [8.625, 1.071, 21.904], [6.876, -0.046, 22.196], [4.897, 9.953, 18.306], [2.444, 2.787, 17.682], [7.161, 4.815, 16.112], [1.624, 7.787, 23.279], [1.532, 8.044, 14.829], [5.034, 3.785, 19.64], [-0.126, 5.206, 22.178], [6.879, 3.829, 23.658], [8.619, 9.046, 21.703], [8.764, 3.718, 19.563], [1.647, 9.069, 19.557], [-0.125, 6.635, 23.705], [5.527, 2.002, 18.943], [3.285, 2.644, 14.834], [1.821, 3.604, 15.93], [1.602, 0.264, 18.426], [6.703, 9.243, 16.779], [8.588, 9.255, 16.061], [3.163, 5.108, 15.948], [8.326, 8.426, 14.289], [4.151, 1.18, 13.689], [5.176, 3.884, 15.622], [8.385, 3.023, 14.564], [6.914, 6.339, 17.561], [9.084, 3.942, 16.095], [4.619, 9.841, 14.325], [6.571, 8.381, 13.339], [5.935, 2.091, 14.14], [1.59, 5.27, 18.107], [5.013, 1.09, 16.673], [3.101, 7.96, 13.588], [-0.019, 2.432, 16.583]]}, "run_times": ["melt and quench of 2 cells with the learned potential PET-MAD, 64 runs (164 atoms): 2,399 to 5,592 s each on 4 vCPUs (AMD EPYC, Intel Xeon).", "r²SCAN relaxation, 123 runs (164 atoms): 128 to 1,615 s each on 16 vCPUs (AMD EPYC, Intel Xeon).", "HSE06 single point, 4 runs (164 atoms): 412 to 1,012 s each on 16 vCPUs (AMD EPYC, Intel Xeon)."]}